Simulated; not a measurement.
{"formula": "TaV2W3Mo6", "space_group": "Cmmm", "property": "optical response and colour of a metal", "method": {"name": "r²SCAN", "program": "dft", "known_error": "In our tests on 21 metals, its reflectance near 633 nm missed the measured one by 4 percentage points in the median, but by 19 to 28 in copper, TiN and AuAl₂, and in an earlier test by 38 in VN."}, "notes": ["The spectrum is that of independent particles, without local fields or spin–orbit coupling. The free electrons' damping isn't calculated, but taken as 0.1 eV. The transitions between bands are smeared by 0.1 eV, and their lifetimes, which would smooth peaks and dips, are left out.", "A reflectance is a flat surface's at normal incidence, and the colour is that of its mirror reflection in daylight. They and ε are means over polarisations. The film is free-standing and has that mean ε, and the sunlight is AM1.5G. The sphere is far smaller than the wavelength, and a value for a range is a mean over photon energy.", "The lowest plasmon is taken as the first energy at which ε₁ rises through zero with an ε₂ under 2, or under 5 if that zero is sharp. The strongest peak of energy loss can lie far higher. Over 8 eV ε₁ often grazes zero, so the plasmon can be many eV wide, and another zero could have counted. Its energy hasn't been tested against measurement."], "values": {"unscreened_plasma_energy_of_free_electrons_eV": 6.47, "least_unscreened_plasma_energy_over_polarisations_eV": 6.02, "polarisation_of_plasmon_and_onset": "along a", "lowest_plasmon_eV": 10.86, "interband_onset_eV": null, "reflectance_percent": {"450 nm": 59, "550 nm": 57, "633 nm": 60, "650 nm": 61}, "permittivity_at_633_nm": {"ε1": -2.2, "ε2": 27}, "interband_ε2": {"0.5 eV": 66, "0.75 eV": 45, "1 eV": 38, "1.25 eV": 36, "1.5 eV": 34, "2 eV": 26, "3 eV": 22, "5 eV": 20}, "plasmonic_quality_−ε1/ε2_at_633_nm": 0.08, "colour_CIELAB": {"L*": 81, "a*": 1, "b*": 0, "C*": 2}, "sunlight_absorbed_by_an_opaque_piece_percent": 34, "daylight_through_a_10_nm_film_percent": 16, "width_of_hyperbolic_range_eV": 0.0, "absorption_of_a_small_sphere_in_water_um2_per_um3": {"400 to 700 nm": 10, "700 to 1350 nm": 3.8}, "mean_interband_ε2_from_800_to_2500_nm": 41}, "structure": {"cell": {"a": 4.462, "b": 9.416, "c": 8.845}, "sites": [["Ta", "2a", 0, 0, 0], ["V", "4i", 0, 0.33, 0], ["W", "2d", 0, 0, 0.5], ["W", "4j", 0, 0.3336, 0.5], ["Mo", "4l", 0, 0.5, 0.2463], ["Mo", "8n", 0, 0.1682, 0.2484]], "relaxed_in": "r²SCAN", "starting_structure": "a calculated one from the Alexandria database"}, "ground_state": {"method": "r²SCAN", "program": "dft", "energy_above_hull_meV_per_atom": 54, "magnetic_order": "none"}, "notes_on_the_results": {"notes": ["The free electrons' plasma energy is 6.47 eV (6.8 along a, 6.6 along b and 6.0 along c). The plasmon is given for light polarised along a, where the crystal conducts best. That polarisation's ε₁ first rises through zero at 1.98 eV, but with an ε₂ of 24 that is too damped to count as a plasmon. The lowest zero that is sharp, or has little loss, is the plasmon at 10.86 eV.", "For light polarised along a, the ε₂ of the transitions between bands is already over 1 at 0.3 eV, the lowest energy that is looked at, so no onset is given. A clear window, in which it stays under 1 just above the plasmon, is looked for only where the plasmon lies under 5 eV.", "At 633 nm, depending on the polarisation, it reflects 57% along a, 61% along b and 61% along c, a contrast of 4 points.", "The absorption of a small sphere of it in water has no strong, clear peak between 0.5 and 5 eV, but rises to 26 μm² per μm³ by 5 eV. The sphere's plasmon needs ε₁ near −3.5 and a small ε₂.", "From 3.13 eV to 3.65 eV, ε₁ is negative for one polarisation and positive for another, and that is the widest of several such stretches. But to count as hyperbolic it has to be larger in size than ε₂ in both, and no such range is 0.05 eV wide. Within that stretch it comes nearest at 3.35 eV, where ε is −0.81 + 21i along a, −0.08 + 19i along b and 0.78 + 20i along c."]}, "run_times": {"this_property": ["r²SCAN single point with independent-particle optics (12 atoms, 400 k-points, 200-point k-mesh for the optics, 202 bands, k·p interpolation between the k-points): 4.5 min on 4 vCPUs (AMD EPYC)."]}}